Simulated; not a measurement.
{"formula": "Fe2AlB2", "space_group": "Cmmm", "property": "magnetocrystalline anisotropy and orbital moments", "method": {"name": "r²SCAN with spin–orbit coupling, in the projected form, by second variation, summed by tetrahedra", "program": "dft", "known_error": "On 20 ferromagnetic metals in our tests, given their measured structures and orders, it had the measured easy direction for 16 and the anisotropy constant within a factor of two for 10, but another order can reverse its sign. r²SCAN has no unique form for spins that can tilt. On 60 random magnets with small cells, in the DFT code but with smearing, older PAW data and coarser k-meshes, the spin–orbit part in its multicollinear form, which we trust less, differed from the projected form's by a median of 21%, and had the other sign for 6. In the projected form, second variation came within 10% of self-consistent runs for 56 of the 58 of those that had both."}, "notes": ["The anisotropy field is 2K/M, the magnetic hardness is √(K/μ₀M²), and the bound on the energy product is for a coercivity as large as that field.", "The anisotropy is for 0 K, and includes the dipolar energy. We haven't tested the orbital moments against measurements.", "The remaining notes are on the crystal's structure and ground state.", "r²SCAN can give a metal moments that are too large, or that the real one lacks, and can choose the wrong order."], "values": {"anisotropy_constant_MJ_per_m3": 0.19, "anisotropy_energy_meV_per_magnetic_atom": 0.027, "easy_axis": "a", "hard_axis": "c", "direction_is_clear_of_the_k_point_error": true, "anisotropy_field_T": 0.63, "magnetic_hardness_parameter": 0.64, "bound_on_the_energy_product_kJ_per_m3": 118, "spin_magnetisation_T": 0.77, "orbital_moments_μB": {"spins along a": {"Fe": 0.013, "Al": -0.002}, "spins along b": {"Fe": 0.009, "Al": -0.001}}}, "measured": ["Measured: net moment 0.48 μB/atom (at 2 K, by magnetometry, on a single crystal).", "Measured: saturation moment per atom 0.5 μB (orthorhombic AlFe2B2 type, powder, SQUID magnetometry)."], "structure": {"cell": {"a": 2.89, "b": 10.94, "c": 2.864}, "sites": [["Fe", "4i", 0, 0.1472, 0], ["Al", "2c", 0.5, 0, 0.5], ["B", "4j", 0, 0.2943, 0.5]], "relaxed_in": "r²SCAN", "starting_structure": "a measured one from the Crystallography Open Database"}, "ground_state": {"method": "r²SCAN", "program": "dft", "energy_above_hull_meV_per_atom": 0, "magnetic_order": "ferromagnetic"}, "notes_on_the_results": {"notes": ["Spin–orbit coupling is added to the collinear state by second variation. In r²SCAN the spin moments within atomic spheres are Fe 1.56 μB.", "The easiest direction is a. Spins along b cost 0.0273 meV per magnetic atom more, and along c, the hardest, 0.3571. The barrier between the first two is K = 0.193 MJ/m³, to within about 0.008 from the k-points and how they are summed.", "In meV per magnetic atom, the energy along b less that along a is made of +0.0247 from spin–orbit coupling in second variation with smearing, −0.0002 from removing the smearing and +0.0027 from the dipolar fields between the atoms (without a sample's shape). Half the change in each element's spin–orbit energy is Fe +0.0244, Al +0.0002, B −0.0001. That splits what two elements cause together equally between them, and would add up to the first part if second order were exact.", "Orbital moments are means over a site's atoms, projected on orthogonalised (Löwdin) atomic orbitals, in second variation, and positive where parallel to the atom's spin.", "The dipolar part is summed over the spin density of the run without spin–orbit coupling. It leaves out each atom's field on itself, taking an atom to be all the points that lie nearest to it. With touching spheres as the atoms, it would be +0.0026 meV per magnetic atom, in place of +0.0027.", "In its projected form, r²SCAN sees the spin density only along the direction that is being tested, so a tilt of the spins away from that direction has no exchange field.", "The finest k-mesh has 6,400 points. The directions' energies are summed on it by tetrahedra, which have no smearing but converge more slowly with the k-mesh. The density, the spin and orbital moments and the elements' shares have a Gaussian smearing of 0.1 eV. The PAW data and the cutoff, of 561 eV, are the defaults of the DFT code."]}, "run_times": {"this_property": ["r²SCAN single point (5 atoms, 800 k-points, spin-polarised): 37 s on 4 vCPUs (Intel Xeon).", "NumPy and SciPy, dipolar sum over the spin density: 6 s on 4 vCPUs (Intel Xeon).", "r²SCAN single point with force-theorem magnetic anisotropy, continued from the converged state (5 atoms, 800 k-points, 6,400-point k-mesh for the non-self-consistent bands, spin-polarised): 5.0 min on 4 vCPUs (Intel Xeon).", "Together these used 23 vCPU-minutes."]}}